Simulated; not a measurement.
{"formula": "FeNiP", "space_group": "P-62m", "property": "Bader charges", "method": {"name": "r²SCAN, with Bader's analysis of the density", "program": "our DFT code", "known_error": "In our tests on over 100 crystals, our DFT code's and VASP's mean charges of an element differed by 0.01 e in the median, and by about 0.3 e at most, in perchlorates, where our DFT code's match a calculation with all the electrons."}, "notes": ["Sites are numbered by element in the order of the structure's list, and are given only where an element's atoms differ by 0.05 e or more.", "A Bader charge is not an oxidation state: in a salt it's usually smaller, and in an alloy it also counts how the atoms share the space.", "Our own script averages the atoms' charges, and gives any maximum of the density on a bond between two like atoms of a non-metal or metalloid to those atoms.", "Electrons between the atoms, as in an electride, count as an atom's unless the density has a maximum there.", "The remaining notes are on the crystal's structure and ground state.", "A real form can lie above another if it is made at high pressure or temperature. DFT can also misrank two forms, as r²SCAN puts rutile above anatase, and hcp Co above bcc.", "r²SCAN puts the magnetic metals Cr, Fe and Co too low in energy beside many of their compounds, so one that has been made can seem unstable, most of all where that element is among its competing phases.", "r²SCAN can give a metal moments that are too large, or that the real one lacks, and can choose the wrong order."], "caution": "The crystal's structure or ground state is in some doubt; see the notes after the results.", "structure": {"cell": {"a": 5.809, "c": 3.464}, "sites": [["Fe", "3f", 0.4056, 0, 0], ["Ni", "3g", 0.7452, 0, 0.5], ["P", "1a", 0, 0, 0], ["P", "2d", "1/3", "2/3", 0.5]], "relaxed_in": "r²SCAN", "starting_structure": "a calculated one from the Materials Project"}, "values": {"mean_charges_e": {"Fe": 0.7, "Ni": 0.02, "P": -0.73}, "charges_of_unlike_sites_e": {"P1": -0.65, "P2": -0.77}, "mean_basin_volumes_Å3": {"Fe": 9.8, "Ni": 10.1, "P": 13.9}}, "ground_state": {"method": "r²SCAN", "program": "our DFT code", "energy_above_hull_meV_per_atom": 12, "magnetic_order": "antiferromagnetic"}, "notes_on_the_results": {"notes": ["The remaining notes are on the crystal's structure and ground state.", "The crystal lies 12 meV per atom above another structure of this formula, one built by analogy with a form of FeCoP, in space group Pnma.", "In its magnetic order, a distortion strains the crystal by up to 0.4% and shifts atoms by up to 0.02 Å, which is averaged out in the structure that is given."]}, "run_times": {"this_property": ["Our DFT code, r²SCAN single point with Bader charges (18 atoms, 750 k-points, spin-polarised): 3.0 min on 16 vCPUs (AMD EPYC)."]}}